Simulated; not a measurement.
{"formula": "MoS2", "space_group": "P6_3/mmc", "property": "point defect", "of": {"defect": "interstitial Ta"}, "method": {"name": "HSE06 supercell at one k-point, with the atoms relaxed from where r²SCAN+rVV10 left them after a search in PBEsol, and corrected for its size", "program": "VASP 6.6.1, with our DFT code for the band gap and the permittivities, and pydefect 0.10.1 for the correction", "known_error": "Twelve levels of V to Ni in five semiconductors, none an oxide or halide, lay 0.2 eV too near the valence band on average and up to 0.75; those tests had no relaxation in the hybrid and no 4d or 5d guest. This method failed a later check on impurities of many sorts, though it would have passed without the cases in Ge. It missed 11 of 52 measured levels, and we allowed at most a fifth. With each missed one put at a band edge, it was off by 17% of the gap on average, and a guess of mid-gap by 24%. That leaves out 54 more, which it hadn't settled or hadn't been run for. Of the 33 in hosts other than Ge it missed 2, and was off by 9%, against that guess's 24%."}, "notes": ["Charges from +5 to −3 were calculated, in a supercell of 54 atoms whose images lie 9.5 Å apart. There, at one mean-value k-point, away from Γ, VASP relaxed 36 defect structures with PBEsol, and then, with r²SCAN+rVV10, the best at each charge that the defect held. A relaxation stops, often at its first step in the second functional, once it is predicted to gain under 4 meV more in the first or 8 meV in the second, and that gain is counted. One that runs out of steps may have up to 50 meV left. The size correction (after Kumagai and Oba) uses a static permittivity of 5.8 to 14.8 by axis.", "Each charge's spin was chosen at a k-point that splits degenerate levels, and in PBEsol unless another came close there, so a higher one may be the true one. Only its likeliest places were calculated, so a lower one may have been missed. Only the nearest neighbours are listed, so longer bonds may be left out.", "Spin–orbit coupling is left out, though it is strong in the 5d shell of Ta, so any level or spin that involves that shell is less sure."], "caution": "Some of these results are doubtful; see the notes after them.", "values": {"stable_charges": null, "transition_levels": null}, "structure": {"cell": {"a": 3.173, "c": 12.435}, "sites": [["Mo", "2c", "1/3", "2/3", 0.25], ["S", "4f", "1/3", "2/3", 0.6249]], "relaxed_in": "r²SCAN+rVV10", "starting_structure": "a measured one from the Crystallography Open Database"}, "ground_state": {"method": "r²SCAN+rVV10", "program": "our DFT code", "energy_above_hull_meV_per_atom": 0, "magnetic_order": "none"}, "notes_on_the_results": {"notes": ["The defect's levels aren't settled, since at a charge of −1 and −3 the whole cell rearranged. Started from the same rearrangement, the perfect supercell gains nothing that matters in PBEsol, so the rearrangement is the defect's own, and reaches too far for this cell. The study goes on without counting those runs of the defect, so none of the numbers below is settled.", "VASP then relaxed the perfect cell and ten of the defect's structures in HSE06, on the same lattice but without dispersion forces. The perfect cell's atoms moved by up to 0.02 Å, which gained 0.19 eV, and the defect's structures were given the same moves beforehand. The valence-band top is the perfect cell's highest level, moved by r²SCAN's step from its k-point to the true top. The gap of 1.45 eV is HSE06's by our DFT code on r²SCAN's structure, less the 0.02 eV by which relaxing narrowed it at the cell's k-point.", "As the Fermi level rises through the gap, the defect's charge goes from +3 to +2, then −2, then −3. (+3/+2) lies 0.49 eV above the valence-band top and 0.96 eV below the conduction-band bottom. (+2/−2) lies 1.27 eV above the valence-band top and 0.18 eV below the conduction-band bottom. It takes more than one electron at once (negative U), and there the charge +1 lies 0.18 eV higher, 0 lies 0.01 eV higher and −1 lies 0.51 eV higher. (−2/−3) lies 1.42 eV above the valence-band top and 0.03 eV below the conduction-band bottom.", "Counting from the valence-band top, the study from r²SCAN+rVV10's energies, in HSE06's gap of 1.47 eV on r²SCAN's structure, has (+4/+3) at 0.08 eV; (+3/+2) at 0.55 eV; (+2/0) at 1.13 eV.", "At a charge of +3, with two unpaired electrons and 65% of the atoms' spin on one Ta, it has 6 S at 2.45 to 2.48 Å. At a charge of +2, with three unpaired electrons and 63% of the atoms' spin on one Ta, it has 6 S at 2.48 Å. At a charge of −2, with one unpaired electron and 44% of the atoms' spin on one Mo, it has 4 S at 2.24 to 2.66 Å. At a charge of −3, it has 4 S at 2.25 to 2.61 Å.", "The defect's own relaxation in HSE06 gained 0.02 eV at +5, 0.02 eV at +4, 0.01 eV at +3, 0.01 eV at +2, 0.03 eV at +1, 0.03 eV at 0, 0.02 eV at −1, 0.06 eV at −2 and 0.06 eV at −3. At a charge of −3 a carrier has a wide orbital, which in so small a cell gains up to 0.13 eV too much by exchange with itself, so it may be bound that much less.", "At a charge of +3 the defect can capture an electron from the conduction-band bottom, which frees 0.96 eV. Its luminescence isn't settled, since its levels aren't, so these numbers are only for information. The atoms then move, by 3.0 amu^½ Å in mass-weighted distance, and give 0.15 eV to phonons, so the emission peaks at 0.82 eV. By the forces that set off that motion, the phonons' mean energy is 22 meV, and so the Huang–Rhys factor is 6.7. That makes the band 0.13 eV wide at half its height in the cold, and 0.21 eV at 300 K. The two states' parabolas cross 1.1 eV up, which is the classical barrier to capture without light. Any error in HSE06's gap passes into these energies.", "At a charge of −1 and −3 at least one starting structure didn't settle, or rearranged the whole cell, and is left out. Where Ta has a partly filled d or f shell, its levels are less sure, since its starting structures and spins come from semilocal functionals, and a hybrid too can misplace such a shell. That near the conduction-band bottom, and at so high a charge, (+2/−2) and (−2/−3) may not lie in the gap at all, given the error of the correction for the cell's size.", "These further numbers aren't settled. Another state at a charge of −1 isn't counted, since the whole cell rearranged before the hybrid's own relaxation. If it is counted, then by HSE06's own states, at +5, +4, +3, +2, +1, 0, −1, −2 and −3, (+2/−1) lies 0.72 eV below the conduction-band bottom. The energy of so spread an electron depends on the cell. At its one k-point, the perfect crystal's lowest empty level lies 0.39 eV above the conduction-band bottom, and the electron gains up to 0.13 eV by exchange with itself.", "No functional gave this defect settled charges or levels, so there are none to compare.", "Across a series of dopants between the atoms in this crystal, r²SCAN+rVV10 and HSE06 mostly agree on the trend of the levels that both give as values. Among 18 dopants, 64 pairs of those levels have the same charges and lie at least 5% of the gap apart in some functional, and both put 55 of these pairs in the same order. That leaves out any level that one of them doesn't settle, on which they may agree less. On whether a dopant can turn positive, negative, both or neither anywhere in the gap, they agree for 22 of the 23 whose stable charges both give. DD-RSH-CAM has too few of those levels to be compared.", "The remaining notes are on the crystal's structure and ground state.", "At its size, the gap in r²SCAN+rVV10 is typically 20 to 40% too narrow, by our tests, and can be under half the real one."]}, "run_times": {"this_property": ["Our DFT code, r²SCAN single point, 2 runs (6 atoms): 4 s (98 k-points) and 9 s (432 k-points) on 4 vCPUs (Intel Xeon).", "Our DFT code, r²SCAN single point with band energies, 4 runs (6 atoms): from 7 s (98 k-points, bands at 8 k-points) to 11 s (98 k-points, bands at 79 k-points) on 4 vCPUs (Intel Xeon), summing to 34 s.", "Our DFT code, HSE06 single point with band energies (6 atoms, 243 k-points, bands at 4 k-points): 47 s on 16 vCPUs (Intel Xeon).", "Our DFT code, r²SCAN DFPT Γ-point phonons, permittivity and Born charges with their ground state (6 atoms, 243 k-points, further k-points of its own for the field's response): 12 s on 16 vCPUs (Intel Xeon).", "pydefect, finite-size charge corrections, 58 runs: 2 to 4 s each on 4 vCPUs, summing to 2.5 min.", "Its runs, timed or not, include those on the perfect crystal, and the semilocal search for the defect's structures."]}}